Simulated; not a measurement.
{"formula": "BeAsBr", "space_group": "Cmcm", "property": "refractive index and optical absorption", "method": {"name": "r²SCAN+rVV10 by independent particles, moved to HSE06's gap, without excitons, local fields, phonons or spin–orbit coupling", "program": "dft", "known_error": "In our tests on 54 crystals with direct gaps over 1.2 eV, it missed the refractive index measured below the gap by 3% on average, while Abbe numbers were about a quarter too high, and absorption near the edge was often only half the measured."}, "notes": ["Local fields would lower the index and the absorption most for light polarised perpendicular to its layers. In our tests on four layered semiconductors, that index less the one within the layers was 0.2 to 0.6 too high, so a large birefringence may be half the real one, and a small one many times too small or of the wrong sign.", "The onsets share the error of HSE06's gap. In our tests on 150 semiconductors to which it gave 1 to 4 eV, HSE06 missed the measured gap by 0.3 eV on average, and was up to about 1 eV too narrow in ionic ones.", "Coordinates of k are in the reciprocal axes of the conventional cell.", "The remaining notes are on the crystal's structure and ground state.", "The gap in r²SCAN+rVV10 is typically 20 to 30% too narrow, by our tests."], "structure": {"cell": {"a": 3.902, "b": 18.799, "c": 3.565}, "sites": [["Be", "4c", 0, 0.1026, 0.25], ["As", "4c", 0, 0.5432, 0.25], ["Br", "4c", 0, 0.8265, 0.25]], "relaxed_in": "r²SCAN+rVV10", "starting_structure": "a calculated one from the Open Quantum Materials Database"}, "values": {"refractive_index_at_long_wavelengths": 2.32, "electronic_permittivity": 5.38, "refractive_index_at_589_nm": 2.43, "refractive_index_at_589_nm_by_polarisation": {"along a": 2.23, "along b": 2.42, "along c": 2.61}, "birefringence_at_long_wavelengths": 0.326, "birefringence_at_589_nm": 0.379, "abbe_number": null, "onset_of_direct_absorption_at_1_per_μm_eV": 3.75, "onset_above_band_gap_eV": 1.61, "onset_of_direct_absorption_at_10_per_μm_eV": 4.34, "direct_absorption_at_589_nm_per_μm": 0, "efficiency_of_an_ideal_solar_cell_0.5_μm_thick_by_direct_absorption_percent": 2.3}, "ground_state": {"method": "r²SCAN+rVV10", "program": "dft", "energy_above_hull_meV_per_atom": 26, "magnetic_order": "none"}, "notes_on_the_results": {"notes": ["Every transition is moved up by 0.56 eV, which makes the least direct gap 2.14 eV, as in HSE06. That is also its band gap.", "The transition across r²SCAN+rVV10's least direct gap, at the zone-boundary point k = (0, 1, 0), is forbidden or nearly so: its Kane energy 2|p|²/m is under 0.01 eV. The first transition at that point whose mean Kane energy is 1 eV or more lies 1.57 eV higher.", "Direct absorption that is under 1 per μm, but can still matter in a thick piece, begins at the least direct gap of 2.14 eV.", "Some polarisation reaches 1 per μm at 3.70 eV, and at 4.20 eV all of them do, a spread of 0.50 eV. By axis, it is first reached at 3.94 eV along a, 3.70 eV along b and 4.20 eV along c.", "Up to 9 eV, the mean ε₂, smoothed by 0.1 eV, has peaks of 10 at 6.4 eV and 7.3 at 7.9 eV.", "The mean index rises by 0.0849 from 656 to 486 nm, for an Abbe number of 16.8, which doesn't count, since the crystal absorbs at or near those wavelengths.", "Sunlight (AM1.5G) offers 11.6 mA/cm² above the band gap of 2.14 eV, of which a film 500 nm thick on a mirror, with no reflection at its front, absorbs 1.4. With only the radiative loss of a perfect absorber with that gap, a film's efficiency would be 2.3%.", "The remaining notes are on the crystal's structure and ground state.", "The crystal's relaxation began in space group P-1 with 6 atoms in the primitive cell, and ended within 0.03 Å of the higher symmetry of space group Cmcm."]}, "run_times": {"this_property": ["HSE06 single point with band energies (6 atoms, 72 k-points, bands at 2 k-points): 13 s on 16 vCPUs (Intel Xeon).", "r²SCAN+rVV10 single point with independent-particle optics (6 atoms, 140 k-points, 70-point k-mesh for the optics, 50 bands, k·p interpolation between the k-points): 27 s on 4 vCPUs (Intel Xeon).", "r²SCAN+rVV10 single point with independent-particle optics (6 atoms, 140 k-points, 1 k-point for the optics, 11 empty bands): 14 s on 4 vCPUs (Intel Xeon).", "Together these used 6.2 vCPU-minutes."]}}